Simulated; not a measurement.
{"formula": "H2SO4", "space_group": "P2_1/c", "property": "effective masses", "method": {"name": "r²SCAN+rVV10 without spin–orbit coupling or phonons, as the bare bands' conductivity masses, averaged over each edge's carriers at 300 K", "program": "The DFT code and BoltzTraP2 26.3.1"}, "notes": ["A carrier's mass is the harmonic mean over directions.", "The distance to the next band is the least at one k-point, among the states within 0.1 eV of the edge.", "A density-of-states mass gives the effective density of states at 300 K, and can lie under the conductivity mass where a band isn't parabolic.", "Coordinates of k are in the reciprocal axes of the conventional cell.", "The remaining notes are on the crystal's structure and ground state.", "In a crystal of molecules, the gap in r²SCAN+rVV10 was typically 35 to 45% narrower than by G₀W₀ in our tests."], "caution": "Some of these results are doubtful; see the notes after them.", "values": {"electron_mass_mₑ": 0.55, "electron_masses_by_direction_mₑ": {"along b": 0.53, "at 2° from a": 0.54, "at 2° from the normal to the ab plane": 0.6}, "electron_density_of_states_mass_mₑ": 0.55, "effective_density_of_conduction_states_at_300_K_per_cm3": 1e+19, "conduction_bottom_at": "Γ", "distance_to_the_next_conduction_band_eV": 1.55, "hole_mass_mₑ": 15, "hole_masses_by_direction_mₑ": {"at 14° from the normal to the bc plane": 8.3, "along b": 17, "at 14° from c": 38}, "hole_density_of_states_mass_mₑ": 12, "effective_density_of_valence_states_at_300_K_per_cm3": 1e+21, "valence_top_at": "zone-boundary point k = (0.5, 0, 0)", "distance_to_the_next_valence_band_eV": 0.0}, "structure": {"cell": {"a": 7.626, "b": 4.539, "c": 8.357, "beta": 107.89}, "sites": [["H", "4e", 0.0846, 0.2233, 0.426], ["H", "4e", 0.3804, 0.1757, 0.8122], ["S", "4e", 0.2367, 0.5716, 0.823], ["O", "4e", 0.087, 0.5395, 0.6693], ["O", "4e", 0.1807, 0.0682, 0.4689], ["O", "4e", 0.3059, 0.6405, 0.3761], ["O", "4e", 0.4046, 0.1092, 0.3114]], "relaxed_in": "r²SCAN+rVV10", "starting_structure": "a calculated one from the Materials Project"}, "ground_state": {"method": "r²SCAN+rVV10", "program": "dft", "energy_above_hull_meV_per_atom": 0, "magnetic_order": "none"}, "notes_on_the_results": {"on_the_method": {"known_error": "We have no test on crystals of molecules or on bands as narrow as its holes', whose masses depend strongly on the functional, and whose real carriers often hop as small polarons."}}, "run_times": {"this_property": ["r²SCAN+rVV10 single point with band energies, 5 runs (28 atoms, 36 k-points): from 11 s (bands at 150 k-points) to 20 s (bands at 320 k-points) on 16 vCPUs, summing to 71 s.", "BoltzTraP2, band interpolation and Boltzmann transport (28 atoms, 7 bands, 438 irreducible k-points): 5 s on 4 vCPUs (AMD EPYC).", "Together these used 19 vCPU-minutes."]}}